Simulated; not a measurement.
{"material": "amorphous Ca₂Nb₂O₇ on Si", "family": "amorphous insulators on silicon, germanium and other cubic channels", "design": {"channel": "Si", "host": "Ca", "guest": "Nb", "share": 0.5, "nitrogen": 0}, "what": "one cell of amorphous Ca₂Nb₂O₇", "formula": "Ca18Nb18O63", "method": "Quenched from the melt with the learned potential PET-MAD, which also gave the vibrations, and relaxed with its cell in r²SCAN (our DFT code). The gap with vibrations is from one snapshot, so its difference from the gap at rest is noisy. A gap is at Γ. It passes over one filled level for every 20 anions, and up to as many empty ones that are spread over fewer than ten atoms. The number of empty levels that are passed over is 3 in r²SCAN, 3 in HSE06, and in dielectric-dependent PBE0 3 at rest and 1 in the snapshot. So those four gaps may not all end on the same level. With 1 empty level passed over in each, and the same filled ones, the gaps would be 3.90, 4.98, 5.93 and 5.68 eV. Our DFT code is version 0.2.0, and VASP is version 6.6.1, in our patched build r10. PET-MAD gives forces in two ways, as the gradient of its energy and by a quicker direct prediction, which needn't agree with it. This cell was quenched with the gradient, and the glasses in the method's own check against measurements with the direct forces. The optical permittivity is from r²SCAN in VASP.", "check_against_measurements": {"summary": "This method failed its check, against internal photoemission from one group on 12 channels and photoemission from seven groups on silicon. Between channels, a change in the insulator's conduction edge over the channel's valence edge was 0.68 eV off (root mean square), where 0.5 was allowed and predicting no change gives 0.70. A change of insulator was 0.69 eV off for electrons, against 0.64, and 0.87 for holes, against 0.92. Without silica, both were about twice as far off as predicting no change. Against internal photoemission, the conduction edges of insulators other than silica lay 0.5 eV too low on silicon, on average, and 0.5 eV too high on germanium. Barriers for holes were 0.7 eV too high on average, and Al₂O₃'s and HfO₂'s on silicon 0.9 to 2.3 eV too high. Nine of the alloy channels weren't compared, SiGe among them. The channel's gap, which the barrier for electrons subtracts, is unchecked, as are the density, the permittivity and the bonds.", "properties": {}}, "caveats": ["By our own rule, a cell is partly crystallised if its cations' strongest Bragg peak is over half a perfect crystal's. Glassy ones have 0.15 to 0.4 of it, and some lie between.", "The hybrid's gaps of these glasses can miss those of real films by about 2 eV either way. Silica's is 9.9 eV against a measured 8.9 (Afanas'ev and Stesmans, 2000)."], "quench_ps": 14.1, "partly_crystallised": false, "density_g_cm3": 3.847, "optical_permittivity_zz": 3.722, "gap_ev": {"r2scan": 4.051, "hse06": 5.157, "dielectric_dependent_pbe0": 6.106, "dielectric_dependent_pbe0_with_vibrations": 5.684}, "cations": {"Ca": {"anions_around": 6.278, "median_bond_angstrom": 2.395}, "Nb": {"anions_around": 5.167, "median_bond_angstrom": 1.902}}, "largest_force_left_ev_angstrom": 0.051, "structure_from_learned_potential": {"lattice_angstrom": [[11.473, 0.0, 0.0], [0.0, 11.473, 0.0], [0.0, 0.0, 11.473]], "sites_fractional": [["Ca", 0.7134, 0.3335, 0.4879], ["O", 0.7037, 0.0615, 0.7066], ["O", 0.9404, 0.1275, 0.7587], ["Nb", 0.0215, 0.9787, 0.78], ["Ca", 0.2329, 0.7326, 0.7854], ["Nb", 0.5048, 0.09, 0.4012], ["Nb", 0.2534, 0.1756, 0.1817], ["Ca", 0.5053, 0.0849, 0.0952], ["O", 0.8941, 0.4685, 0.1695], ["O", 0.248, 0.825, 0.9629], ["O", 0.0544, 0.9142, 0.4102], ["Nb", 0.0016, 0.4956, 0.4649], ["O", 0.6708, 0.4671, 0.3462], ["O", 0.032, 0.6809, 0.5107], ["O", 0.5851, 0.228, 0.38], ["Nb", 0.1868, 0.9997, 0.4361], ["Nb", 0.7693, 0.5404, 0.2412], ["O", 0.5059, 0.4095, 0.9477], ["Ca", 0.9081, 0.0288, 0.3209], ["Nb", 0.4599, 0.2734, 0.8448], ["O", 0.396, 0.6369, 0.029], ["O", 0.2681, 0.5417, 0.7277], ["O", 0.6552, 0.8326, 0.6323], ["O", 0.0479, 0.6457, 0.7604], ["Nb", 0.7719, 0.1745, 0.7853], ["Ca", 0.021, 0.3347, 0.2402], ["O", 0.4876, 0.8652, 0.0567], ["O", 0.8661, 0.5774, 0.3962], ["Nb", 0.1242, 0.466, 0.7218], ["Ca", 0.98, 0.2327, 0.5906], ["Ca", 0.9355, 0.509, 0.9786], ["O", 0.6491, 0.2829, 0.8465], ["O", 0.9338, 0.35, 0.4295], ["O", 0.7306, 0.8007, 0.0218], ["Ca", 0.3262, 0.9964, 0.8862], ["Ca", 0.683, 0.6586, 0.4849], ["O", 0.3049, 0.7873, 0.2367], ["Ca", 0.953, 0.752, 0.3327], ["O", 0.7967, 0.0999, 0.9431], ["O", 0.1717, 0.0696, 0.2865], ["Ca", 0.3172, 0.4502, 0.0228], ["O", 0.9622, 0.6861, 0.0452], ["O", 0.9092, 0.1801, 0.1903], ["O", 0.3526, 0.1107, 0.4545], ["O", 0.5335, 0.6617, 0.7871], ["Nb", 0.7814, 0.1644, 0.0928], ["Nb", 0.5107, 0.7815, 0.6861], ["O", 0.7658, 0.6999, 0.2358], ["O", 0.3876, 0.4009, 0.4487], ["O", 0.8292, 0.3241, 0.9872], ["O", 0.3388, 0.4689, 0.2172], ["O", 0.1584, 0.2778, 0.0959], ["Nb", 0.9705, 0.7369, 0.648], ["O", 0.8385, 0.0929, 0.5004], ["O", 0.4549, 0.7004, 0.5571], ["Nb", 0.3763, 0.7518, 0.3879], ["Ca", 0.5956, 0.6614, 0.9729], ["O", 0.1598, 0.447, 0.5266], ["O", 0.5301, 0.7374, 0.3417], ["O", 0.3115, 0.2934, 0.9034], ["O", 0.7952, 0.8683, 0.4237], ["O", 0.4994, 0.9959, 0.2728], ["O", 0.4792, 0.1206, 0.8924], ["O", 0.895, 0.9027, 0.6575], ["O", 0.713, 0.0398, 0.1659], ["O", 0.9703, 0.4672, 0.6359], ["Nb", 0.2614, 0.4509, 0.3578], ["O", 0.6414, 0.4924, 0.5835], ["Ca", 0.7782, 0.4931, 0.7111], ["Ca", 0.2771, 0.2606, 0.5574], ["O", 0.3889, 0.8665, 0.7495], ["Ca", 0.6421, 0.8565, 0.2185], ["O", 0.0927, 0.4437, 0.8839], ["Ca", 0.5183, 0.3765, 0.2606], ["O", 0.6498, 0.5041, 0.1148], ["O", 0.7424, 0.5243, 0.9047], ["O", 0.9579, 0.9036, 0.9081], ["Nb", 0.6781, 0.3944, 0.9836], ["O", 0.1334, 0.1051, 0.5449], ["O", 0.305, 0.8814, 0.4665], ["Nb", 0.8876, 0.8233, 0.0407], ["O", 0.1479, 0.0561, 0.839], ["O", 0.9207, 0.8893, 0.1832], ["O", 0.0912, 0.5113, 0.3243], ["O", 0.8025, 0.2908, 0.6723], ["O", 0.4346, 0.3007, 0.6889], ["O", 0.2008, 0.2981, 0.3296], ["O", 0.2986, 0.0641, 0.0746], ["Ca", 0.4498, 0.4987, 0.6174], ["O", 0.1053, 0.8615, 0.7004], ["O", 0.2928, 0.6202, 0.4097], ["Ca", 0.1216, 0.2447, 0.8975], ["O", 0.8265, 0.6725, 0.6432], ["O", 0.1412, 0.3037, 0.7066], ["Nb", 0.3516, 0.7826, 0.0775], ["O", 0.6019, 0.0089, 0.5016], ["O", 0.4048, 0.2268, 0.1991], ["Nb", 0.7612, 0.9598, 0.5534], ["O", 0.6436, 0.2617, 0.1046]]}, "structure_after_r2scan": {"lattice_angstrom": [[10.971, -0.068, 0.043], [-0.068, 11.719, 0.179], [0.043, 0.179, 11.423]], "sites_fractional": [["Ca", 0.6906, 0.3502, 0.4855], ["O", 0.7041, 0.0599, 0.7085], ["O", 0.9469, 0.132, 0.7422], ["Nb", 0.0548, 0.9946, 0.7359], ["Ca", 0.2209, 0.7185, 0.8361], ["Nb", 0.4907, 0.1014, 0.3992], ["Nb", 0.2277, 0.1778, 0.1896], ["Ca", 0.4972, 0.0984, 0.1069], ["O", 0.9036, 0.5249, 0.154], ["O", 0.2556, 0.8549, 0.0021], ["O", 0.0505, 0.8916, 0.4138], ["Nb", 0.9896, 0.5086, 0.4624], ["O", 0.6632, 0.4781, 0.3362], ["O", 0.0475, 0.6758, 0.5123], ["O", 0.5821, 0.2327, 0.3726], ["Nb", 0.1789, 0.9869, 0.4447], ["Nb", 0.7682, 0.5671, 0.2402], ["O", 0.5001, 0.3935, 0.9683], ["Ca", 0.9123, 0.0017, 0.307], ["Nb", 0.4666, 0.2746, 0.8553], ["O", 0.3293, 0.6298, 0.0044], ["O", 0.2565, 0.5422, 0.7247], ["O", 0.6447, 0.8419, 0.6336], ["O", 0.0313, 0.6476, 0.7687], ["Nb", 0.7783, 0.1767, 0.7752], ["Ca", 0.989, 0.3541, 0.2154], ["O", 0.4991, 0.8066, 0.0864], ["O", 0.8651, 0.6148, 0.3776], ["Nb", 0.1093, 0.4646, 0.7203], ["Ca", 0.9735, 0.2375, 0.5615], ["Ca", 0.9468, 0.5656, 0.9585], ["O", 0.6671, 0.2933, 0.8532], ["O", 0.9027, 0.3776, 0.4193], ["O", 0.8356, 0.7548, 0.9676], ["Ca", 0.3312, 0.0005, 0.8935], ["Ca", 0.6809, 0.6761, 0.4898], ["O", 0.2772, 0.7486, 0.2568], ["Ca", 0.0515, 0.7286, 0.3019], ["O", 0.8278, 0.1299, 0.9397], ["O", 0.152, 0.0615, 0.2958], ["Ca", 0.291, 0.4377, 0.0193], ["O", 0.0751, 0.7068, 0.0128], ["O", 0.9116, 0.1709, 0.2017], ["O", 0.3325, 0.1008, 0.4687], ["O", 0.5612, 0.6674, 0.81], ["Nb", 0.7863, 0.1632, 0.0947], ["Nb", 0.509, 0.7749, 0.7066], ["O", 0.7186, 0.7064, 0.1871], ["O", 0.3644, 0.3593, 0.4617], ["O", 0.8399, 0.3357, 0.0393], ["O", 0.3291, 0.4513, 0.2203], ["O", 0.1461, 0.2861, 0.0929], ["Nb", 0.9756, 0.7419, 0.6423], ["O", 0.8463, 0.0892, 0.4868], ["O", 0.4368, 0.7001, 0.58], ["Nb", 0.3686, 0.7297, 0.412], ["Ca", 0.641, 0.6775, 0.9947], ["O", 0.1405, 0.441, 0.5219], ["O", 0.5239, 0.739, 0.3604], ["O", 0.3038, 0.2876, 0.8934], ["O", 0.7639, 0.8809, 0.4164], ["O", 0.49, 0.0007, 0.2791], ["O", 0.49, 0.1233, 0.9046], ["O", 0.9044, 0.9055, 0.6439], ["O", 0.7156, 0.0269, 0.1495], ["O", 0.9528, 0.479, 0.6329], ["Nb", 0.2487, 0.4248, 0.3636], ["O", 0.6253, 0.5073, 0.5761], ["Ca", 0.7588, 0.4987, 0.7111], ["Ca", 0.2841, 0.2255, 0.6081], ["O", 0.3885, 0.8527, 0.7825], ["Ca", 0.6319, 0.866, 0.2434], ["O", 0.0802, 0.4389, 0.8825], ["Ca", 0.5215, 0.3726, 0.239], ["O", 0.6452, 0.4996, 0.1123], ["O", 0.7531, 0.5204, 0.904], ["O", 0.0116, 0.9437, 0.8938], ["Nb", 0.6887, 0.3967, 0.9929], ["O", 0.1068, 0.0712, 0.5651], ["O", 0.2952, 0.8682, 0.4663], ["Nb", 0.972, 0.8284, 0.0142], ["O", 0.1891, 0.0794, 0.7818], ["O", 0.9622, 0.8648, 0.1709], ["O", 0.091, 0.5236, 0.3224], ["O", 0.7946, 0.2906, 0.6564], ["O", 0.4525, 0.3031, 0.6954], ["O", 0.1569, 0.292, 0.3265], ["O", 0.2787, 0.0857, 0.0718], ["Ca", 0.4236, 0.4949, 0.599], ["O", 0.1217, 0.8517, 0.6981], ["O", 0.3179, 0.5811, 0.4279], ["Ca", 0.1051, 0.2355, 0.8941], ["O", 0.8236, 0.6802, 0.6354], ["O", 0.1246, 0.3063, 0.7033], ["Nb", 0.3391, 0.7566, 0.095], ["O", 0.5911, 0.0301, 0.5061], ["O", 0.3866, 0.2131, 0.2297], ["Nb", 0.7558, 0.9679, 0.5499], ["O", 0.6368, 0.2489, 0.1088]]}, "run_times": ["r²SCAN and HSE06 on the channel's crystal in our DFT code (8 atoms): 26 s on 16 vCPUs (Intel Xeon).", "melt and quench of the insulator on the channel with PET-MAD, 10 runs (214 atoms): 561 to 1,472 s each on 16 vCPUs (AMD EPYC, Intel Xeon).", "r²SCAN relaxation of the stack in our DFT code, 10 runs (214 atoms): 113 to 290 s each on 16 vCPUs (AMD EPYC, Intel Xeon).", "melt, quench and vibrations of the glass with PET-MAD, on its energy's gradient, 6 runs (99 atoms): 2,931 to 3,126 s each on 4 vCPUs (AMD EPYC).", "r²SCAN relaxation of the glass in our DFT code, 6 runs (99 atoms): 154 to 1,970 s each on 16 vCPUs (AMD EPYC, Intel Xeon).", "levels of the glass in our DFT code, once with HSE06 and twice with dielectric-dependent PBE0, 6 runs (99 atoms): 512 to 617 s each on 16 vCPUs (Intel Xeon)."]}